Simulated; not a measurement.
{"formula": "Sc2FeRuRh4B2", "space_group": "P4/mbm", "property": "Mössbauer parameters", "of": {"nucleus": "99Ru"}, "method": {"name": "r²SCAN", "program": "dft", "known_error": "In our tests its isomer shifts missed 11 measured ones by 0.06 mm/s on average, of a range of 1.9."}, "notes": ["The parameters are for atoms at rest. Velocities are for the γ ray of 89.4 keV. The coupling is eQVzz, for the excited level's tabulated quadrupole moment Q of +231 mb (Stone, IAEA, INDC(NDS)-0833, 2021).", "The hyperfine field rests on the calculated magnetic order, leaves out its orbital and dipolar parts, which can be as large, and isn't given as a value. In our tests on two oxides, with parallel spins, it was 0.9 and 2.9 times the measured one.", "The isomer shift is against Ru metal, from the density at the nucleus by a straight line that is fitted to the measured shifts of 11 sites. Four of those are complex ions, which we calculated in salts of our own choice. We haven't compared this nucleus's calculated couplings with measured ones.", "The gradients are those of the magnetic state, whose order, uneven filling of the orbitals or slight distortion can give a site a gradient or an asymmetry that the structure's symmetry forbids.", "The remaining notes are on the crystal's structure and ground state.", "r²SCAN can give a metal moments that are too large, or that the real one lacks, and can choose the wrong order."], "structure": {"cell": {"a": 9.3, "c": 3.015}, "sites": [["Sc", "4g", 0.1734, 0.6734, 0], ["Fe", "2a", 0, 0, 0], ["Ru", "2c", 0, 0.5, 0.5], ["Rh", "8j", 0.0723, 0.2141, 0.5], ["B", "4g", 0.3768, 0.8768, 0]], "relaxed_in": "r²SCAN", "starting_structure": "a calculated one from the Materials Project"}, "values": {"sites": {"Ru": {"isomer_shift_mm_per_s": -0.15, "quadrupole_coupling_mm_per_s": -0.45, "Vzz_1e21_V_per_m2": -5.8, "asymmetry": 0.69, "Vzz_axis": "at right angles to c", "contact_hyperfine_field_T": null}}}, "ground_state": {"method": "r²SCAN", "program": "dft", "energy_above_hull_meV_per_atom": 0, "magnetic_order": "ferromagnetic"}, "notes_on_the_results": {"notes": ["At Ru the calculation gives a contact hyperfine field of −3.5 T, counted as positive along the crystal's net spin moment.", "By Löwdin's projections, Ru's d orbitals hold 7.33 electrons, and dxy + dx²−y² − (dxz + dyz)/2 − dz² is +0.22, with z along the axis of Vzz. These counts move charge from anions to cations, so they compare only between sites with like neighbours, and to about 0.03 electron. A positive imbalance makes Vzz more positive, but uneven p orbitals, which aren't counted, often outweigh it."]}, "run_times": {"this_property": ["r²SCAN single point with electric field gradients, 2 runs (20 atoms, spin-polarised): 31 s (352 k-points) and 67 s (700 k-points) on 16 vCPUs (AMD EPYC).", "r²SCAN single point (20 atoms, 352 k-points, spin-polarised): 57 s on 16 vCPUs (AMD EPYC).", "Together these used 41 vCPU-minutes."]}}